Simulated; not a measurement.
{"film": "amorphous In–Zn oxide (In:Zn = 1:1)", "defect": "one H in an oxygen vacancy", "method": "Plane-wave PAW DFT in VASP 6.6.1, with the potentials In_d, Ga_d_GW, Zn, O and H, at 450 eV, in a periodic amorphous cell of about 72 metal atoms, made self-consistent at the one k-point (¼, ¼, ¼). Each run begins with a rough one in PBEsol, which in a charged cell gives a BRMIX warning, as it starts from neutral atoms. Every run is a single point at a structure that r²SCAN relaxed in our DFT code, in a cell that a learned potential had quenched. A defect's structure is a minimum from a search about one site. It needn't be the lowest there, nor its charge the stable one. The cell has one defect for about 100 O, and a uniform background cancels any charge. Its O are matched to the perfect film's by the least movement, which also names any vacant site, and a distance from the defect is from the nearest of that site and its H. r²SCAN and LAK are meta-GGAs, and HSE06 is a screened hybrid. A shift is a core electron's binding energy, as XPS sees it, less its element's mean in the perfect cell. An initial-state shift has no hole, and is that of the depth of r²SCAN's 1s level, for the metals too. A shift with the hole comes from the cost in total energy of taking an electron from one atom's O 1s, In 3d, Ga 2p or Zn 2p shell and out of the cell, while the valence electrons relax, without spin, and the atoms and the other core electrons are held. That cost less the 1s level's depth is set against its mean over eight O, or two atoms of that metal, drawn at random from the perfect cell, and the difference is added to the initial-state shift. A defect's cell is aligned with the perfect one on the levels of the half of the atoms that lie furthest from the defect. The atoms described are any hydroxyl's O, the nearest metal to any H on metal and, where electrons are trapped, the nearby metal or pair of metals whose spheres gain most s electrons in r²SCAN. Beside an H, those must also match the metals that hold the electrons in our DFT code. If that leaves no O or no metal, the most changed one is added, which is that within 4 Å whose 1s level the defect moves most, up or down. In, Ga and Zn count as bonded to O within 2.65, 2.35 and 2.5 Å, and to H within 2.45, 2.2 and 2.25, and H to O within 1.3.", "film's_making": "The film is modelled by 7 cubic, periodic and stoichiometric cells of 162 atoms, with no surface and no hydrogen of their own. A learned potential cooled each from a melt, at 10 K/ps from 1,900 to 700 K, at no pressure. 5 more of this film's cells were dropped for beginning to crystallise. r²SCAN relaxed the cells to zero pressure, though a cube keeps a shear stress of about 1 GPa, and aged them: it put a vacancy (neutral, and +2) or a proton at each O, or a hydride beside each metal atom, relaxed, undid that and relaxed again, and kept any form that was over 0.04 eV lower with no O–O or metal–metal bond. A wider search can still find lower ones. A sputtered or ALD film isn't made so, and its structure may differ.", "known_errors": "An initial-state shift can have the wrong sign beside a defect: in our first 450 or so defects, r²SCAN's hole added 0.4 to 1.0 eV at a hydroxyl, and took 0.3 to 1.0 eV from a metal with trapped electrons, 0.2 ± 0.1 from a hydride's metal and 0.1 ± 0.2 from an O beside a vacancy. Beside a charged defect that was alone, with no free carriers, the shifts would be roughly 0.2 eV higher for each positive charge and lower for each negative one, which can be 100% of them, and that isn't added. The few drawn atoms leave the zero of the shifts with a hole unsure by about 0.04 eV, or 8% of a shift of 0.5 eV. In five defects' cells, a cutoff of 600 eV or four k-points moved r²SCAN's shifts by at most 0.01 eV, or 2% of their mean size. Between gases, such shifts were within about 5% of those of PySCF with all electrons, though each metal had only two or three gases. No larger cell was tried, and no second code has repeated a film.", "lab_check": "Against hydroxyls' measured O 1s shifts in eight crystalline hydroxides and oxyhydroxides, r²SCAN's were 14% (0.16 eV) off on average, mostly too small, which passes our bar of 25%. LAK's and HSE06's were 12% off. In amorphous InGaZnO₄, ZnGa₂O₄ and ZnAl₂O₄, seven separations of O 1s from a metal's line, less the same in that metal's own oxide, were 92% (0.23 eV) off in r²SCAN, which misses that bar, though the sources themselves scatter by 0.1 to 0.3 eV. The shifts of metal–metal bonds in GaSe and InSe had the right sign and were 33% too small, but are too few for a test. No shift at a vacancy or a hydride was checked.", "series": "XPS shifts: single H atoms in oxygen vacancies in amorphous In–Zn oxide (In:Zn = 1:1)", "cell": {"name": "cell 7, site 131", "atoms_with_no_defect": "In36 Zn36 O90", "side_Å": 12.81, "film's_density_g/cm³": 6.32}, "charge": "+1", "hydrogen_is": "H on metal", "metals_about_the_vacant_site_in_the_perfect_film": "In3Zn", "atoms_within_4_Å_of_the_defect_or_described_below,_by_their_numbers_in_this_cell,_xyz_in_Å": "the vacant site: 0.16 -0.02 -0.35; H 161: 0.00 0.00 0.00; Zn 40: -0.97 1.33 0.04; In 5: 1.13 -0.13 1.61; In 28: -1.19 -0.66 -2.06; O 109: 2.68 0.21 0.05; O 100: 0.58 0.14 -3.06; In 24: 2.33 0.61 -1.98; O 126: 1.40 -2.21 1.05; O 145: -2.15 1.15 -1.50; O 121: -2.50 0.85 1.12; In 25: -0.42 -2.85 0.18; O 114: 0.15 -2.51 -1.85; O 157: -0.18 0.78 3.00; O 113: -2.30 -2.08 -0.67; O 153: -0.39 3.16 0.15; O 117: -1.48 -2.13 1.92; Zn 57: 3.01 -1.71 -0.09; O 134: 2.03 2.62 -1.65; O 86: 2.05 2.22 1.76; O 135: 2.91 -1.58 -2.06; In 10: -3.21 -1.18 1.11; In 3: 1.72 3.43 0.16; O 78: 2.87 -0.22 2.73", "atoms": [{"line": "O 1s of atom 109", "is": "the most changed O within 4 Å", "neighbours_(and_how_many_O_each_metal_has)": "Zn at 1.95 Å (4 O), In at 2.09 Å (5 O), In at 2.16 Å (6 O), In at 2.23 Å (5 O)", "from_the_defect_Å": 2.56, "in_the_perfect_film": "Zn at 1.93 Å (4 O), In at 2.07 Å (6 O), In at 2.08 Å (6 O), In at 2.29 Å (6 O)", "moved_from_there_Å": 0.21, "initial-state_shift_in_r²SCAN_eV": 0.1, "of_which_the_change_from_the_perfect_film_eV": 0.31, "shift_with_the_hole_eV": {"r²SCAN": 0.2, "LAK": 0.19, "HSE06": 0.21}}, {"line": "Zn 2p of atom 40", "is": "the nearest metal to an H on metal", "neighbours": "O at 1.92, 1.94 and 1.95 Å; H at 1.65 Å; nearest metal In at 2.90 Å", "from_the_defect_Å": 1.65, "in_the_perfect_film": "O at 1.93, 1.93, 1.95 and 2.00 Å; nearest metal Zn at 2.86 Å", "moved_from_there_Å": 0.29, "initial-state_shift_in_r²SCAN_eV": 0.95, "of_which_the_change_from_the_perfect_film_eV": 0.75, "shift_with_the_hole_eV": {"r²SCAN": 0.5, "LAK": 0.46, "HSE06": 0.5}}], "other_atoms_within_4_Å": {"columns": "the atom (and its neighbours), its distance from the defect in Å, its initial-state shift in r²SCAN, and the change in that from the perfect film, in eV", "rows": ["In 5 (5 O and 1 H, was 6 O) 1.97 0.50 0.39", "In 28 (5 O, was 6 O) 2.27 0.38 0.40", "O 100 (In4) 2.75 0.43 0.05", "In 24 (5 O, was 6 O) 2.79 0.24 0.11", "O 126 (In2Zn2) 2.82 0.36 0.17", "O 145 (In2Zn, was In2Zn2) 2.83 -0.30 0.03", "O 121 (In3Zn) 2.87 0.26 0.01", "In 25 (5 O) 2.88 -0.11 0.03", "O 114 (In2Zn2) 2.91 0.16 0.08", "O 157 (In3Zn) 3.11 0.37 0.04", "O 113 (In4) 3.17 0.37 0.12", "O 153 (InZn3) 3.19 0.62 -0.12", "O 117 (In3) 3.22 -0.17 0.07", "Zn 57 (4 O) 3.32 0.28 0.07", "O 134 (In3) 3.49 -0.15 -0.03", "O 86 (In3Zn) 3.50 0.14 -0.06", "O 135 (In2Zn2) 3.59 0.36 0.03", "In 10 (6 O) 3.60 0.08 -0.05", "In 3 (4 O) 3.82 -0.08 -0.09", "O 78 (In2Zn2) 3.97 -0.17 0.11"]}, "initial-state_shifts_in_r²SCAN_of_the_cell's_89_O": {"mean_change_from_the_perfect_film_of_the_14_within_4_Å_eV": 0.06, "greatest_eV": {"here": 0.62, "at_the_same_sites_in_the_perfect_film": 0.75}, "number_over_+0.8_eV": {"here": 0, "at_the_same_sites_in_the_perfect_film": 0}}, "rough_addition_to_the_shifts_beside_the_defect_if_it_were_alone,_with_no_background_or_free_carriers,_as_a_point_charge_in_the_film's_calculated_static_permittivity_eV": 0.18, "mean_seconds_for_one_hole_on_16_vCPUs,_with_the_last_two_starting_from_r²SCAN's_orbitals": {"the start in PBEsol": 210, "r²SCAN": 520, "LAK": 650, "HSE06": 1989}, "run_times": ["r²SCAN ground state, with core levels and field gradients, in VASP, 2 runs (162 atoms): 517 to 746 s each on 16 vCPUs (AMD EPYC, Intel Xeon).", "single points with a core hole in r²SCAN, then LAK, then HSE06, in VASP, 2 runs (162 atoms): 3,039 to 3,699 s each on 16 vCPUs (AMD EPYC, Intel Xeon).", "LAK ground state, with core levels and field gradients, in VASP (162 atoms): 608 s on 16 vCPUs (Intel Xeon).", "HSE06 ground state, with core levels and field gradients, in VASP (162 atoms): 2,355 s on 16 vCPUs (AMD EPYC)."]}